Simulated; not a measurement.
{"formula": "KCuZrF7", "space_group": "Cmcm", "property": "refractive index and optical absorption", "method": {"name": "r²SCAN by independent particles, moved to HSE06's gap, without excitons, local fields, phonons or spin–orbit coupling", "program": "dft", "known_error": "We have no test on magnets, and in our tests on 54 other crystals with direct gaps over 1.2 eV, it missed the refractive index measured below the gap by 3% on average."}, "notes": ["The onsets share the error of HSE06's gap. In our tests on 44 magnetic insulators of 3d metals, HSE06 missed the measured gap, mostly an edge of absorption, by 0.7 eV on average, and was usually too wide.", "Coordinates of k are in the reciprocal axes of the conventional cell.", "The remaining notes are on the crystal's structure and ground state.", "r²SCAN can choose the wrong magnetic order, or give one to a crystal that really has none."], "caution": "Some of these results are doubtful; see the notes after them.", "values": {"refractive_index_at_long_wavelengths": 1.5, "electronic_permittivity": 2.25, "refractive_index_at_589_nm": 1.51, "refractive_index_at_589_nm_by_polarisation": {"along a": 1.49, "along b": 1.52, "along c": 1.51}, "birefringence_at_long_wavelengths": 0.029, "birefringence_at_589_nm": 0.033, "abbe_number": 76, "onset_of_direct_absorption_at_1_per_μm_eV": 5.04, "onset_above_band_gap_eV": 0.01, "onset_of_direct_absorption_at_10_per_μm_eV": 6.1, "direct_absorption_at_589_nm_per_μm": 0, "efficiency_of_an_ideal_solar_cell_0.5_μm_thick_by_direct_absorption_percent": 0.0}, "structure": {"cell": {"a": 8.335, "b": 12.734, "c": 10.064}, "sites": [["K", "8g", 0.2389, 0.1002, 0.25], ["Cu", "8f", 0, 0.1345, 0.5711], ["Zr", "8f", 0, 0.3656, 0.0686], ["F", "4a", 0, 0, 0], ["F", "4c", 0, 0.9204, 0.25], ["F", "8f", 0, 0.2041, 0.1098], ["F", "8f", 0, 0.2774, 0.6157], ["F", "8f", 0, 0.4747, 0.614], ["F", "8g", 0.1405, 0.3632, 0.25], ["F", "16h", 0.231, 0.3734, 0.0129]], "relaxed_in": "r²SCAN", "starting_structure": "a measured one from the Crystallography Open Database"}, "ground_state": {"method": "r²SCAN", "program": "dft", "energy_above_hull_meV_per_atom": 5, "magnetic_order": "antiferromagnetic"}, "notes_on_the_results": {"notes": ["Every transition is moved up by 3.43 eV, which makes the least direct gap 5.04 eV, as in HSE06. That is also its band gap, to within 0.02 eV.", "The transition across r²SCAN's least direct gap, at a point near k = (0.6, 0.07, 0), is weak: its Kane energy 2|p|²/m is 0.01 eV, as a mean over polarisations (0.00 along a, 0.00 along b and 0.03 along c). No transition at that point up to 3.0 eV higher has a mean Kane energy of 1 eV.", "Some polarisation reaches 1 per μm at 5.04 eV, and each has done so by 7.40 eV. But they don't all reach it at once until 7.79 eV. By axis, it is first reached at 7.39 eV along a, 5.10 eV along b and 5.04 eV along c.", "Up to 12 eV, the mean ε₂, smoothed by 0.1 eV, has 6 peaks, of which the lowest in energy and the most prominent are 1.1 at 6.2 eV, 0.53 at 8.1 eV, 0.55 at 9.6 eV and 1.3 at 11.3 eV.", "The shift exceeds the gap that it corrects, so the strength of the absorption near the edge is uncertain. Where that absorption is strong, the index is uncertain too, even at long wavelengths. In a magnet one shift for all transitions is crude, and those within an ion's own shell, which colour many such crystals, are missing.", "The remaining notes are on the crystal's structure and ground state.", "Without a U, the gap in r²SCAN of a compound with moments on an open d shell can be several times too narrow."]}, "run_times": {"this_property": ["HSE06 single point with band energies (40 atoms, 18 k-points, bands at 5 k-points, spin-polarised): 1.8 min on 32 vCPUs (AMD EPYC).", "r²SCAN single point with independent-particle optics (40 atoms, 96 k-points, 48-point k-mesh for the optics, 314 bands, k·p interpolation between the k-points, spin-polarised): 2.8 min on 16 vCPUs (AMD EPYC).", "r²SCAN single point with independent-particle optics (40 atoms, 96 k-points, 1 k-point for the optics, 76 empty bands, spin-polarised): 2.8 min on 16 vCPUs (AMD EPYC).", "Together these used 2.5 vCPU-hours."]}}